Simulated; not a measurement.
{"formula": "Ni4CoFeS8", "space_group": "F-43m", "property": "magnetic moments under pressure", "method": {"name": "r²SCAN, from cells of slightly less and more volume with the shape and atoms relaxed, at 0 K", "program": "dft", "known_error": "In our tests of r²SCAN on three strongly magnetic metals, the net moment's fall with pressure was within 12% of the measured one in two of them, but three times too small in YFe₂, and in 29 crystals whose d ln m/d ln V was 1 or more, another meta-GGA found no magnetic order in half, and typically differed by a factor of two in the rest."}, "notes": ["The remaining notes are on the crystal's structure and ground state.", "Without a U, r²SCAN can turn an insulating sulfide or selenide with moments into a metal, as r²SCAN did GaV₄S₈ in our tests, though most such metals had no gap in HSE06 either.", "r²SCAN can give a metal moments that are too large, or that the real one lacks, and can choose the wrong order."], "structure": {"cell": {"a": 9.57}, "sites": [["Ni", "16e", 0.6252, 0.6252, 0.6252], ["Co", "4a", 0, 0, 0], ["Fe", "4c", 0.25, 0.25, 0.25], ["S", "16e", 0.3838, 0.3838, 0.3838], ["S", "16e", 0.8669, 0.8669, 0.8669]], "relaxed_in": "r²SCAN", "starting_structure": "a calculated one from the Alexandria database"}, "values": {"log_moment_slope_with_log_volume": 1.62, "hydrostatic_bulk_modulus_GPa": 86.7}, "ground_state": {"method": "r²SCAN", "program": "dft", "energy_above_hull_meV_per_atom": 25, "magnetic_order": "ferrimagnetic"}, "notes_on_the_results": {"notes": ["With 2% less and more volume (steps of 0.02 in ln V), and the shape and atoms relaxed, in the same magnetic order, the pressure changes by +1.79 and −1.68 GPa, which is a bulk modulus of 86.7 GPa.", "The integral of the spin density's size, which is 0.69 μB per atom, changes by −3.40% when squeezed and by +3.07% when stretched, so d ln m/d ln V is 1.62. The net moment changes by −0.131 and +0.126 μB per formula unit."]}, "run_times": {"this_property": ["r²SCAN relaxation in a fixed cell, 3 runs (14 atoms, 432 k-points, spin-polarised, 3 steps): 18 to 24 s each on 16 vCPUs, summing to 62 s."]}}